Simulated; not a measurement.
{"formula": "CaFe5(O2)(PO4)5", "space_group": "P-1", "property": "relaxed structure and formation energy", "method": {"name": "r²SCAN+U (U = 2.5 eV on Fe)", "program": "dft", "known_error": "On oxides and halides with a U in our tests, it missed measured formation enthalpies by 0.03 eV per atom and volumes by 1% on average. Its competing phases and elements may have used any of our builds. Put on one zero, their energies agreed within 0.13 meV per atom in nine of ten, but about one magnetic run in fifty ended in another state."}, "notes": ["The hull is built from a list of measured and predicted phases of these elements, in the same method. Most of those were relaxed by a learned potential and then loosely by DFT, which in a few left the potential's cell as it was.", "The energies of the metals with a U, and of O₂, F₂ and Cl₂, each have a shift that is fitted to measured formation enthalpies.", "A label such as Fe1 counts that element's sites, in the structure's order.", "The formation energy is relative to fcc Ca, Fe's fitted energy, black P (measured enthalpies usually start from red P or else from white P, which lies higher) and O₂'s fitted energy.", "Its gap is called direct or indirect in the zone of the magnetic cell, which is twice as large as the crystal's primitive cell and folds its bands.", "In our tests on oxides, the gap in r²SCAN with a U missed measured ones by 0.5 eV on average, and was about as often too wide as too narrow.", "r²SCAN+U can choose the wrong magnetic order, or give one to a crystal that really has none."], "caution": "Some of these results are doubtful; see the notes after them.", "structure": {"cell": {"a": 6.374, "b": 7.869, "c": 15.475, "alpha": 94.55, "beta": 92.24, "gamma": 99.67}, "sites": [["Ca", "2i", 0.0199, 0.0762, 0.1273], ["Fe", "2i", 0.0354, 0.7079, 0.4889], ["Fe", "2i", 0.3047, 0.2118, 0.7573], ["Fe", "2i", 0.3049, 0.7193, 0.0211], ["Fe", "2i", 0.3645, 0.4101, 0.2746], ["Fe", "2i", 0.4124, 0.8871, 0.6343], ["P", "2i", 0.0772, 0.0306, 0.3573], ["P", "2i", 0.1088, 0.5439, 0.6803], ["P", "2i", 0.2061, 0.3104, 0.9591], ["P", "2i", 0.4725, 0.2828, 0.5619], ["P", "2i", 0.4934, 0.0839, 0.1521], ["O", "2i", 0.0223, 0.5197, 0.5833], ["O", "2i", 0.0188, 0.0294, 0.7334], ["O", "2i", 0.0041, 0.2209, 0.0008], ["O", "2i", 0.0511, 0.3787, 0.2646], ["O", "2i", 0.0848, 0.8656, 0.5984], ["O", "2i", 0.1524, 0.3724, 0.707], ["O", "2i", 0.1074, 0.8825, 0.4103], ["O", "2i", 0.1913, 0.2104, 0.8677], ["O", "2i", 0.3246, 0.5832, 0.1243], ["O", "2i", 0.2047, 0.5007, 0.9522], ["O", "2i", 0.2635, 0.2976, 0.5162], ["O", "2i", 0.2936, 0.1518, 0.3528], ["O", "2i", 0.3282, 0.6672, 0.6878], ["O", "2i", 0.3324, 0.9438, 0.0994], ["O", "2i", 0.3119, 0.8506, 0.8966], ["O", "2i", 0.3624, 0.2239, 0.1826], ["O", "2i", 0.3756, 0.7624, 0.51], ["O", "2i", 0.4008, 0.2687, 1.0072], ["O", "2i", 0.4304, 0.1373, 0.6253], ["O", "2i", 0.4206, 0.5546, 0.3838], ["O", "2i", 0.4315, -0.0057, 0.7637], ["O", "2i", 0.4313, 0.613, 0.2071]], "relaxed_in": "r²SCAN+U (U = 2.5 eV on Fe)", "before_relaxation": {"source": "a calculated one from the Materials Project", "space_group": "P-1", "cell": {"a": 6.443, "b": 7.93, "c": 15.83, "alpha": 95.3, "beta": 90.32, "gamma": 100.94}, "sites": [["Ca", "2i", 0.0229, 0.0974, 0.1405], ["Fe", "2i", 0.038, 0.7071, 0.4885], ["Fe", "2i", 0.2868, 0.2306, 0.7576], ["Fe", "2i", 0.2872, 0.7307, 0.0057], ["Fe", "2i", 0.3939, 0.3971, 0.2812], ["Fe", "2i", 0.4031, 0.8985, 0.6314], ["P", "2i", 0.0841, 0.0236, 0.3595], ["P", "2i", 0.0867, 0.5537, 0.6793], ["P", "2i", 0.2092, 0.3097, 0.956], ["P", "2i", 0.4657, 0.2871, 0.5602], ["P", "2i", 0.4874, 0.0619, 0.1525], ["O", "2i", 0.0153, 0.5237, 0.5825], ["O", "2i", 0.0184, 0.032, 0.7287], ["O", "2i", 0.0238, 0.2372, 0.0137], ["O", "2i", 0.0751, 0.3608, 0.2696], ["O", "2i", 0.0769, 0.8758, 0.5926], ["O", "2i", 0.1168, 0.3845, 0.7096], ["O", "2i", 0.1168, 0.8729, 0.4071], ["O", "2i", 0.1608, 0.2006, 0.8687], ["O", "2i", 0.2125, 0.5942, 0.1126], ["O", "2i", 0.2125, 0.4998, 0.9438], ["O", "2i", 0.257, 0.2893, 0.5156], ["O", "2i", 0.3053, 0.1439, 0.3534], ["O", "2i", 0.3074, 0.6825, 0.6865], ["O", "2i", 0.3161, 0.9358, 0.0966], ["O", "2i", 0.3173, 0.8686, 0.8993], ["O", "2i", 0.3722, 0.2086, 0.1857], ["O", "2i", 0.3785, 0.7666, 0.5097], ["O", "2i", 0.4155, 0.2778, 0.9939], ["O", "2i", 0.4243, 0.1474, 0.6262], ["O", "2i", 0.4341, 0.5409, 0.3921], ["O", "2i", 0.4367, 0.0204, 0.7695], ["O", "2i", 0.4852, 0.5825, 0.2161]]}}, "values": {"formation_energy_eV_per_atom": -2.211, "energy_above_hull_meV_per_atom": 41, "band_gap_eV": 1.14, "gap_is_direct": true, "least_direct_gap_eV": 1.14, "density_g_per_cm3": 3.6, "volume_Å3_per_atom": 11.54, "magnetic_order": "antiferromagnetic", "kind_of_order_is_decided_in_this_method": true, "net_moment_μB_per_formula_unit": 0.0, "dimensions_of_bonding": 3, "is_polar": false, "nearest_neighbours_Å": {"O–O": 1.41, "P–O": 1.51, "Fe–O": 1.88, "Ca–O": 2.31}, "neighbours": {"Ca": "8 O (6 at 2.31 to 2.44 and 2 at 2.92 to 3.04 Å) [2 more O at 3.35 to 3.38 Å]", "Fe1, Fe2 and Fe5": "6 O at 1.88 to 2.29 Å [FeO₆ octahedron, uneven bonds, angles 70 to 109°]", "Fe3": "6 O at 1.93 to 2.26 Å [FeO₆ octahedron, uneven bonds, angles 74 to 112°]", "Fe4": "6 O (4 at 1.95 to 1.97 and 2 at 2.22 to 2.43 Å) [FeO₆ octahedron, uneven bonds, angles 71 to 107°; 1 more O at 2.81 Å]", "P1, P2, P3, P4 and P5": "4 O at 1.51 to 1.58 Å", "O1, O5, O17 and O21": "1 P at 1.56 to 1.58 Å and 2 Fe at 2.00 to 2.16 Å", "O2, O14 and O15": "1 P at 1.51 to 1.53 Å, 1 Fe at 2.04 to 2.26 Å and 1 Ca at 2.31 to 2.44 Å", "O3": "1 P at 1.55 Å, 1 Fe at 2.12 Å and 2 Ca at 2.35 and 2.92 Å", "O4": "1 P at 1.53 Å, 1 Fe at 1.97 Å (P–O–Fe 132°) and 1 Ca at 3.04 Å", "O6, O7, O10, O11, O18 and O20": "1 P at 1.51 to 1.52 Å and 1 Fe at 1.90 to 1.95 Å (P–O–Fe 133 to 158°)", "O8 and O16": "1 P at 1.55 Å, 1 Fe at 1.88 to 1.96 Å (P–O–Fe 141 to 144°) and 1 Ca at 2.39 to 2.43 Å", "O9": "1 O at 1.41 Å and 1 Fe at 2.00 Å (O–O–Fe 136°)", "O12, O13 and O19": "1 P at 1.55 to 1.56 Å and 2 Fe (1 at 1.95 to 1.98 and 1 at 2.22 to 2.43 Å)", "O22": "1 O at 1.41 Å and 2 Fe at 1.97 and 2.02 Å"}, "shortest_distances_of_other_pairs_Å": {"Ca–P": 3.02, "Fe–Fe": 3.25, "Ca–Fe": 3.46}, "lowest_mixture_of_other_formulas": [{"formula": "CaFe3O(PO4)3", "space_group": "P2_1/m", "share_of_atoms": 0.606, "formation_energy_eV_per_atom": -2.398, "structure_is_from": "the Materials Project"}, {"formula": "FePO4", "space_group": "P-1", "share_of_atoms": 0.364, "formation_energy_eV_per_atom": -2.197, "structure_is_from": "the Materials Project"}, {"formula": "O2", "share_of_atoms": 0.03}], "energy_above_that_mixture_meV_per_atom": 41}, "notes_on_the_results": {"notes": ["DFT reaches this structure both by itself and after a learned potential has taken the relaxation's first steps. No distortion of lower symmetry was looked for, except any that an order of spins or orbitals brings, so the crystal may be unstable against one.", "The crystal's relaxation moved far from the starting structure.", "Through its 8 O, Ca shares edges with 1 Ca, 4 Fe and 2 P, and corners with 4 P. Through its 6 O, each Fe shares edges with 0 to 2 Ca and 0 to 3 Fe, and corners with 0 to 1 Fe (Fe–O–Fe 118°) and 5 to 6 P. Through its 4 O, each P shares an edge with 0 to 1 Ca, and corners with 0 to 1 Ca and 4 to 6 Fe.", "The FePO₄ in the mixture lies 17 meV per atom below a measured form, which is in space group P3_121 (COD 1518115).", "Another structure of this formula, one from the Materials Project in space group P-1 too but with its atoms arranged differently, lies 30 meV per atom above the crystal.", "Occupations of the d shells' natural orbitals, out of 1 for each spin, with U = 2.5 eV on Fe: Fe1, majority 1.00 × 2, 0.99 × 3 and minority 0.23, 0.20, 0.11, 0.10, 0.08; Fe2, majority 1.00, 0.99 × 4 and minority 0.25, 0.21, 0.14, 0.11, 0.06; Fe3, majority 1.00, 0.99 × 4 and minority 0.24, 0.21, 0.14, 0.10, 0.06; Fe4, majority 1.00 × 2, 0.99 × 3 and minority 0.25, 0.21, 0.17, 0.09, 0.07. Other sites are left out."]}, "run_times": {"relaxation_and_ground_state": ["The learned potential PET-OMat, first guess at the structure, which DFT may not use (66 atoms): 23 s on 4 vCPUs (AMD EPYC).", "r²SCAN+U single point, 68 runs: from 33 s (66 atoms, 30 k-points, light settings) to 3.2 min (132 atoms, 16 k-points, spin-polarised, light settings) on 16 vCPUs, summing to 97 min.", "r²SCAN+U relaxation, 5 runs (spin-polarised): from 62 s (66 atoms, 30 k-points, 2 steps) to 3.7 min (132 atoms, 6 k-points, 8 steps) on 16 vCPUs, summing to 11 min.", "r²SCAN+U single point with band energies, 2 runs (132 atoms, 30 k-points, spin-polarised): 6.3 min (bands at 47 k-points) and 8.4 min (bands at 14 k-points) on 16 vCPUs (Intel Xeon).", "Together these used 33 vCPU-hours."]}}